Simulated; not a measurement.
{"formula": "Y4ZnGa3", "space_group": "Imm2", "property": "electric field gradients and quadrupole couplings", "method": {"name": "r²SCAN", "program": "dft", "known_error": "In our tests on 74 crystals, none a known magnet or with a U, 83 quadrupole couplings lay typically 10% from the measured ones, but small ones can be far off, and in four salts with nearly degenerate d orbitals Fe's Mössbauer splittings were mostly 1.6 to 3 times too large."}, "notes": ["The gradients are for atoms at rest. Vzz is the tensor's principal value of largest size. A coupling is the size of eQVzz/h, for the isotope's tabulated quadrupole moment Q (Stone, IAEA, INDC(NDS)-0833, 2021). A site's number counts its element's sites in the structure's order.", "The gradients are those of the magnetic state, whose order, uneven filling of the orbitals or slight distortion can give a site a gradient or an asymmetry that the structure's symmetry forbids. Where it makes a site's atoms differ, the largest is given. An NQR line leaves out the hyperfine field of that order, which would split it."], "caution": "Some of these results are doubtful; see the notes after them.", "structure": {"cell": {"a": 4.039, "b": 4.308, "c": 21.902}, "sites": [["Y", "2a", 0, 0, 0], ["Y", "2a", 0, 0, 0.392], ["Y", "2b", 0, 0.5, 0.1441], ["Y", "2b", 0, 0.5, 0.7531], ["Zn", "2a", 0, 0, 0.5365], ["Ga", "2a", 0, 0, 0.8585], ["Ga", "2b", 0, 0.5, 0.2855], ["Ga", "2b", 0, 0.5, 0.6099]], "relaxed_in": "r²SCAN", "starting_structure": "a calculated one from the Materials Project"}, "values": {"sites": {"Y1": {"Vzz_1e21_V_per_m2": -1.73, "asymmetry": 0.65}, "Y2": {"Vzz_1e21_V_per_m2": -1.37, "asymmetry": 0.93}, "Y3": {"Vzz_1e21_V_per_m2": -0.11, "asymmetry": 0.43}, "Y4": {"Vzz_1e21_V_per_m2": -1.4, "asymmetry": 0.74}, "Zn": {"Vzz_1e21_V_per_m2": 3.71, "asymmetry": 0.48, "isotope": "67Zn", "quadrupole_coupling_size_MHz": 10.9, "highest_NQR_line_MHz": 3.15}, "Ga1": {"Vzz_1e21_V_per_m2": -3.05, "asymmetry": 0.93, "Vzz_axis": "along b", "isotope": "69Ga", "quadrupole_coupling_size_MHz": 12.6, "highest_NQR_line_MHz": 7.17}, "Ga2": {"Vzz_1e21_V_per_m2": -2.89, "asymmetry": 0.94, "Vzz_axis": "along b", "isotope": "69Ga", "quadrupole_coupling_size_MHz": 11.9, "highest_NQR_line_MHz": 6.79}, "Ga3": {"Vzz_1e21_V_per_m2": 3.54, "asymmetry": 0.42, "Vzz_axis": "along a", "isotope": "69Ga", "quadrupole_coupling_size_MHz": 14.6, "highest_NQR_line_MHz": 7.54}}}, "ground_state": {"method": "r²SCAN", "program": "dft", "energy_above_hull_meV_per_atom": 14, "magnetic_order": "ferromagnetic"}, "notes_on_the_results": {"notes": ["By Löwdin's projections, Ga1's p orbital along the axis of Vzz holds 0.96 electrons, and the two across it 0.83 each on average; Ga2's p orbital along the axis of Vzz holds 0.96 electrons, and the two across it 0.83 each on average; Ga3's p orbital along the axis of Vzz holds 0.88 electrons, and the two across it 1.03 each on average. These counts move charge from anions to cations, so they compare only between sites with like neighbours, and to about 0.03 electron. In our tests an imbalance of under 0.2 electron followed the gradient poorly.", "At Y1, Y2, Y3, Y4 and Zn, a coarser mesh of k-points may change the gradient by up to a quarter, or by 0.04 × 10²¹ V/m² where it is small.", "Where the asymmetry is near 1, Vzz's sign and axis say little.", "The remaining notes are on the crystal's structure and ground state.", "DFT often gives a metal weak moments that the real one lacks, so this one's may not be real."]}, "run_times": {"this_property": ["r²SCAN single point with electric field gradients, 2 runs (8 atoms, spin-polarised): 91 s (1,024 k-points) and 2.4 min (2,240 k-points) on 16 vCPUs (AMD EPYC).", "r²SCAN single point (8 atoms, 480 k-points, spin-polarised): 48 s on 16 vCPUs (AMD EPYC).", "Together these used 76 vCPU-minutes."]}}